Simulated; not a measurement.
{"formula": "HgGaSbTe", "space_group": "R3m", "property": "Seebeck coefficient against doping and temperature", "of": {"carriers": "electrons"}, "method": {"name": "Boltzmann equation at a constant relaxation time, on r²SCAN's bands with spin–orbit coupling and without rVV10", "program": "The DFT code and BoltzTraP2 26.3.1", "known_error": "In our tests on six undoped semimetals at 300 K, it had the wrong sign in four, and missed the measured coefficients by 9 to 177 μV/K. In later tests with the DFT code on ScAs and WSi₂, whose bands overlap by over 1 eV, it had the right signs, and missed their small coefficients by up to 7 μV/K. In our tests on 18 doped crystals with gaps under 1 eV in r²SCAN, it missed 76 measured coefficients by 24 μV/K in the median, and nine in ten by under 100."}, "notes": ["BoltzTraP2 interpolated the bands from 232 k-points that symmetry leaves distinct, and misses further points near the edges by about 3 meV.", "The undoped values hang on the gap, and the coefficient above all on the assumption that electrons and holes have the same relaxation time.", "Each mass is that of one parabolic band with as many electrons and the same conductivity or Seebeck coefficient. Those are of the electrons alone, and count the undoped crystal's own among them.", "The values without an axis are for grains of all orientations side by side.", "While one sign of carrier conducts, the coefficient depends on how the relaxation time changes with energy, and not on its length. The second set of values has scattering in proportion to the density of states, which in doped crystals missed measurements by more, nearly always falling short, and sometimes had the wrong sign.", "Doping only moves the Fermi level in the static crystal's bands, which is crude at 10²¹ per cm³. Phonon drag and polarons are left out, and whether the crystal can be so doped or so heated isn't calculated."], "caution": "Some of these results are doubtful; see the notes after them.", "values": {"net_doping_per_cm3": [1e+18, 1e+19, 1e+20, 1e+21], "seebeck_coefficient_microvolt_per_K": {"300 K": [-104, -63, -55, null], "600 K": [-86, -133, -107, null], "900 K": [-107, -153, -150, null]}, "seebeck_coefficient_with_scattering_by_density_of_states_microvolt_per_K": {"300 K": [-89, -5, 9, null], "600 K": [-77, -32, 3, null], "900 K": [-66, -50, -4, null]}, "seebeck_coefficient_by_axis_microvolt_per_K": {"a": {"300 K": [-106, -66, -50, null], "600 K": [-95, -138, -98, null], "900 K": [-115, -156, -139, null]}, "c": {"300 K": [-89, -47, -116, null], "600 K": [-29, -103, -177, null], "900 K": [-56, -135, -218, null]}}, "conductivity_over_relaxation_time_1e18_per_ohm_m_s": {"300 K": [0.56, 2.8, 18, null], "600 K": [1.4, 2.7, 17, null], "900 K": [2.9, 3.6, 17, null]}, "conductivity_over_relaxation_time_by_axis_1e18_per_ohm_m_s": {"a": {"300 K": [0.73, 3.6, 25, null], "600 K": [1.8, 3.6, 23, null], "900 K": [3.7, 4.8, 21, null]}, "c": {"300 K": [0.23, 1.1, 4.5, null], "600 K": [0.59, 0.98, 5.9, null], "900 K": [1.2, 1.4, 7.0, null]}}, "undoped_seebeck_coefficient_microvolt_per_K": {"300 K": -50, "600 K": -70, "900 K": -100}, "undoped_seebeck_coefficient_with_scattering_by_density_of_states_microvolt_per_K": {"300 K": -91, "600 K": -82, "900 K": -68}, "undoped_seebeck_coefficient_by_axis_microvolt_per_K": {"a": {"300 K": -58, "600 K": -80, "900 K": -108}, "c": {"300 K": -1, "600 K": -8, "900 K": -46}}, "undoped_conductivity_over_relaxation_time_1e18_per_ohm_m_s": {"300 K": 0.42, "600 K": 1.3, "900 K": 2.8}, "undoped_conductivity_over_relaxation_time_by_axis_1e18_per_ohm_m_s": {"a": {"300 K": 0.54, "600 K": 1.7, "900 K": 3.7}, "c": {"300 K": 0.18, "600 K": 0.57, "900 K": 1.2}}, "undoped_carriers_of_each_sign_per_cm3": {"300 K": 7.3e+17, "600 K": 3.4e+18, "900 K": 9.7e+18}, "fermi_level_above_the_conduction_band_bottom_eV": {"300 K": [0.03, 0.16, 0.39, null], "600 K": [0.05, 0.14, 0.37, null], "900 K": [0.07, 0.12, 0.33, null]}, "conductivity_mass_in_electron_masses": {"300 K": [0.074, 0.1, 0.16, null], "600 K": [0.097, 0.11, 0.16, null], "900 K": [0.13, 0.13, 0.17, null]}, "seebeck_mass_in_electron_masses": {"300 K": [0.079, 0.1, 0.4, null], "600 K": [0.11, 0.14, 0.42, null], "900 K": [0.2, 0.23, 0.45, null]}, "highest_power_factor_over_relaxation_time_1e10_W_per_m_K2_s": {"300 K": 7.9, "600 K": 27, "900 K": 51}, "doping_at_that_power_factor_per_cm3": {"300 K": 2e+20, "600 K": 3e+20, "900 K": 3e+20}, "seebeck_coefficient_at_that_power_factor_microvolt_per_K": {"300 K": -47, "600 K": -82, "900 K": -108}, "with_a_coefficient_of_at_least_100_microvolt_per_K": {"highest_power_factor_over_relaxation_time_1e10_W_per_m_K2_s": {"300 K": 0.97, "600 K": 23}, "doping_at_that_power_factor_per_cm3": {"300 K": 3e+18, "600 K": 1e+20}, "seebeck_coefficient_at_that_power_factor_microvolt_per_K": {"300 K": -101, "600 K": -100}}, "gap_of_these_bands_eV": 0.0}, "structure": {"cell": {"a": 4.422, "c": 22.21}, "sites": [["Hg", "3a", 0, 0, 0], ["Ga", "3a", 0, 0, 0.4921], ["Sb", "3a", 0, 0, 0.1227], ["Te", "3a", 0, 0, 0.611]], "relaxed_in": "r²SCAN+rVV10", "starting_structure": "a calculated one, made by putting other elements into a structure from the Materials Project or the Crystallography Open Database and relaxing it with the learned potential PET-OMat"}, "ground_state": {"method": "r²SCAN+rVV10", "program": "dft", "energy_above_hull_meV_per_atom": 29, "magnetic_order": "none"}, "notes_on_the_results": {"notes": ["The undoped crystal's own electrons and holes change the coefficient by 10 μV/K or more up to 10¹⁸ per cm³ at 300 K, up to 10¹⁹ at 600 K and up to 10¹⁹ at 900 K, and the second set's often at heavier doping and lower temperature too. Those values hang on the gap, and on giving electrons and holes the same relaxation time. r²SCAN can close a real gap. HSE06 gives these bands a gap of 0.01 eV.", "The bands have next to no gap or overlap, against a gap or overlap of under 0.05 eV without spin–orbit coupling. A narrow gap or an overlap can change much with the method, and these results with it.", "Within 0.3 eV of their bottom, the conduction bands have minima at Γ (one valley).", "If the real crystal has a gap, even HSE06 may leave it too narrow or closed, since the structure was relaxed without one, which can move the bonds that set it.", "A null Seebeck coefficient at one doping is where the Fermi level would lie over 0.5 eV beyond the gap, which wasn't calculated.", "The highest power factor is sought among the dopings of 10¹⁷ to 10²¹ per cm³ that give the coefficient the carriers' own sign, and leave the Fermi level within 0.5 eV of the gap. At 600 and 900 K it is still rising at one of those limits. At 300 and 600 K its coefficient is under 100 μV/K in size, so the carriers' own conduction of heat would leave a poor thermoelectric.", "The remaining notes are on the crystal's structure and ground state.", "The ground state's bands, in r²SCAN+rVV10, touch or overlap only slightly, and that functional can close a real gap."]}, "run_times": {"this_property": ["r²SCAN single point, 2 runs (4 atoms): 6 s (75 k-points) and 34 s (1,728 k-points) on 4 vCPUs (AMD EPYC).", "r²SCAN single point with band energies, 2 runs (4 atoms, 392 k-points): 13 s (bands at 3 k-points) and 28 s (bands at 180 k-points) on 4 vCPUs (AMD EPYC).", "r²SCAN single point with band energies (4 atoms, 392 k-points, bands at 663 k-points): 19 s on 16 vCPUs (AMD EPYC).", "r²SCAN+SOC single point with band energies, 4 runs (4 atoms, 500 k-points): from 16 s (bands at 50 k-points) to 21 s (bands at 85 k-points) on 16 vCPUs (AMD EPYC), summing to 72 s.", "BoltzTraP2, band interpolation and Boltzmann transport (4 atoms, 10 bands, 232 irreducible k-points): 14 s on 4 vCPUs (Intel Xeon).", "BoltzTraP2, band interpolation and search for valleys (4 atoms, 10 bands, 232 irreducible k-points): 12 s on 4 vCPUs (Intel Xeon).", "Together these used 31 vCPU-minutes."]}}